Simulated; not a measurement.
{"formula": "Ba2Ga6O11", "space_group": "Pnnm", "property": "point defect", "of": {"defect": "interstitial Ba"}, "method": {"name": "r²SCAN supercell at one k-point, searched from several starting structures in PBEsol, relaxed in VASP, given its energies by single points in our DFT code, corrected for its size, and set against HSE06's band edges", "program": "VASP 6.6.1 for the supercells' structures, with our DFT code for their energies, our DFT code for the band edges and the permittivity, and pydefect 0.10.1 for the correction", "known_error": "This sort of defect wasn't checked systematically, but donors' levels deeper than 0.1 eV were 0.4 eV from measured ones on average, and anion vacancies' 0.6 eV; formation energies were 0.5 eV off for Schottky and Frenkel pairs, nearly all in halides, and a like calculation of neutral oxygen vacancies was 0.8 eV off. All those tests but the oxygen vacancies' had VASP's energies for the supercells, and not our DFT code's. The cells weren't relaxed again in our DFT code, which would usually change the energies only slightly."}, "notes": ["Charges from +2 to 0 were calculated, in a supercell of 152 atoms whose images lie 10.2 Å apart. There, at one mean-value k-point, away from Γ, VASP relaxed six defect structures with PBEsol, and then, with r²SCAN, the best at each charge that the defect held. A relaxation stops, often at its first step in the second functional, once it is predicted to gain under 4 meV more in the first or 8 meV in the second, and that gain is counted. One that runs out of steps may have up to 50 meV left. The size correction (after Kumagai and Oba) uses a static permittivity of 11.5 to 13.1 by axis.", "Only its likeliest places were calculated, so a lower one may have been missed. Only the nearest neighbours are listed, so longer bonds may be left out. HSE06 often makes so wide a gap too narrow, by a few tenths of an eV or, in the widest, by over 2 eV, so levels may lie further from one edge or both than is given, and one just inside the true gap may be missed. The edges' error also passes into the formation energies of charged states, and of those with a shallow or localised carrier.", "The remaining notes are on the crystal's structure and ground state.", "The gap in r²SCAN is typically 20 to 30% too narrow, by our tests."], "caution": "Some of these results are doubtful; see the notes after them.", "structure": {"cell": {"a": 5.096, "b": 22.998, "c": 8.805}, "sites": [["Ba", "4g", 0.0335, 0.155, 0], ["Ba", "4g", 0.3936, 0.6402, 0], ["Ga", "2a", 0, 0, 0], ["Ga", "2c", 0, 0.5, 0], ["Ga", "4e", 0, 0, 0.3328], ["Ga", "8h", 0.0103, 0.4272, 0.3207], ["Ga", "8h", 0.1137, 0.2868, 0.2058], ["O", "4g", 0.0605, 0.2989, 0], ["O", "4g", 0.3275, 0.0546, 0], ["O", "4g", 0.3279, 0.456, 0], ["O", "8h", 0.0063, 0.6529, 0.3208], ["O", "8h", 0.0278, 0.7835, 0.2632], ["O", "8h", 0.1442, 0.951, 0.1633], ["O", "8h", 0.1777, 0.548, 0.1576]], "relaxed_in": "r²SCAN", "starting_structure": "a calculated one from the Materials Project"}, "values": {"host_band_gap_eV": 4.54, "stable_charges": [2, 1], "further_charges_may_be_stable": true, "transition_levels": [{"charges": "+2/+1", "above_valence_band_eV": null, "below_conduction_band_eV": null}], "formation_energy_with_fermi_level_at_valence_band_top_eV": {"+2": -3.32, "+1": null}, "formation_energy_with_fermi_level_in_mid_gap_eV": 1.22, "growth_for_these_energies": {"favours_the_defect": "most", "chemical_potentials_from_elements_at_0_K_eV": {"Ba": -2.99}, "in_equilibrium_with": ["elemental Ga", "solid BaGa₂O₄ (structure by analogy)"]}, "opposite_growth": {"chemical_potentials_from_elements_at_0_K_eV": {"Ba": -5.51}, "in_equilibrium_with": ["O₂ gas at 1000 K and 1 bar", "solid BaGa₄O₇ (structure by analogy)"], "adds_to_formation_energy_eV": 2.51}, "unpaired_electrons": {"+2": 0, "+1": 1}}, "ground_state": {"method": "r²SCAN", "program": "our DFT code", "energy_above_hull_meV_per_atom": 0, "magnetic_order": "none"}, "notes_on_the_results": {"notes": ["Aligned by the mean electrostatic potential, HSE06's valence-band top lies 0.76 eV below r²SCAN's, and its conduction-band bottom 0.34 eV above r²SCAN's, whose gap is 3.44 eV with the supercell's settings. Unless it is said below, a deep level stays put while those edges move, so its depth changes by that edge's shift.", "The formation energies and levels are from single points in our DFT code with r²SCAN, at the same k-point, on the structures that VASP relaxed: the perfect cell's and the defect's at charges of +2, +1 and 0, and also as the trapped electron distorts it. The elements' energies are our DFT code's too, as the chemical potentials are. The structures, the spins, the orbitals that decide which states count, the band masses and the relaxation that follows a capture are VASP's. So are r²SCAN's own gap and band edges above.", "It isn't known whether the defect can turn negative.", "At a charge of +2, it has 8 O at 2.58 to 3.07 Å and 2 Ga at 2.95 Å. At a charge of +1 the defect has the localised electron. 36% of its orbital is on one Ga, with 36% in all on three O nearby. The Ga's 4 bonds to O, of 1.80 to 1.90 Å, lengthen by between 0.09 and 0.24 Å. The Ga moves 0.27 Å relative to those neighbours.", "From its element at 0 K, whatever else that would form, it costs 2.99 eV less.", "The following capture's numbers are only for information, and aren't settled, since the energy of one of its two charges isn't. At a charge of +1 the defect can capture a hole from the valence-band top, which frees 4.35 eV. The atoms then move, by 6.3 amu^½ Å in mass-weighted distance, and give 1.67 eV to phonons, so the emission peaks at 2.68 eV. Of that relaxation, 0.17 eV is the correction for the cell's size, mostly for the ions' polarisation beyond it. The motion and its forces are only those within the cell. By the forces that set off that motion, the phonons' mean energy is 54 meV, and so the Huang–Rhys factor is 31. That makes the band 0.70 eV wide at half its height in the cold, and 0.80 eV at 300 K. The two states' parabolas cross 1.1 eV up, which is the classical barrier to capture without light. Any error in HSE06's gap passes into these energies.", "These further numbers aren't settled. A state at a charge of 0 isn't counted, since this method can't put a further, loosely held electron on the same footing as the trapped first one. If it is counted, then by r²SCAN's own states, at +2, +1 and 0, without the trapped one, (+1/0) lies 0.35 eV inside the conduction band. A carrier in a wide orbital is counted from its band edge there, and moves with it from r²SCAN to HSE06. The energy of so spread an electron depends on the cell. At its one k-point, the perfect crystal's lowest empty level lies 0.58 eV above the conduction-band bottom.", "At a charge of +1 the electron is loosely trapped. In our tests such ones came out up to 1.1 eV deeper than in HSE06, so that charge's energy and levels aren't settled. Whether a charge more negative than +1 is stable isn't known, since that turns on an energy that this method can't give.", "These numbers aren't settled, and are only for information. With the Fermi level at the valence-band top, the formation energy came out at 1.03 eV at a charge of +1 and 5.54 eV or less at 0. A bound isn't a run's energy, but that of the next charge with a weakly bound carrier added. A localised carrier's energy is from an orbital of the distorted cell without it, and moves with its band edge from r²SCAN to HSE06. Counted from the valence-band top, the runs put the level (+2/+1) at 4.35 eV.", "O₂ is taken as no richer than at 1000 K and 1 bar, and all else is at 0 K. With the Fermi level less than 1.66 eV above the valence-band top its energy is below zero, so it would form until it had pushed the Fermi level back."]}, "run_times": {"this_property": ["Our DFT code, r²SCAN single point (76 atoms, 15 k-points): 15 s on 16 vCPUs (AMD EPYC).", "Our DFT code, HSE06 single point with band energies (76 atoms, 6 k-points, bands at 1 k-point): 6.0 min on 32 vCPUs (Intel Xeon).", "Our DFT code, r²SCAN single point with band energies (76 atoms, 24 k-points, bands at 4 k-points): 31 s on 16 vCPUs (AMD EPYC).", "Our DFT code, r²SCAN DFPT Γ-point phonons, permittivity and Born charges with their ground state (76 atoms, 15 k-points, further k-points of its own for the field's response): 10 min on 16 vCPUs (AMD EPYC).", "pydefect, finite-size charge corrections, 11 runs: 2 to 5 s each on 4 vCPUs, summing to 39 s.", "Our DFT code, r²SCAN single point, 5 runs (1 k-point): from 1.8 min (153 atoms, charged cell) to 6.7 min (153 atoms, spin-polarised, charged cell) on 4 vCPUs (Intel Xeon), summing to 18 min.", "Our DFT code, r²SCAN single point with band energies (76 atoms, 24 k-points, bands at 12 k-points): 2.1 min on 4 vCPUs (Intel Xeon).", "Its runs, timed or not, include those on the perfect crystal, and any on an element, but not those behind its hull of competing phases."]}}